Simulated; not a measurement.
{"formula": "PdPtTe4", "space_group": "P2/m", "property": "one free layer's structure and bands, and the energy to peel it off the crystal", "method": {"name": "r²SCAN+rVV10, with HSE06 for the gap that is marked so", "program": "dft", "known_error": "In our tests its exfoliation energies lay within the wide scatter of measurements for three crystals and 35% under the one measurement for a fourth, the gaps of 11 monolayers were on average a fifth narrower than tunnelling spectra give on a substrate (which itself narrows them), and the ionisation energies of three dichalcogenides were within 0.15 eV of the usual values on a substrate, so that with the narrow gaps their affinities came out 0.4 to 0.6 eV too large, while wide-gap BN's ionisation energy was 1.5 eV too small. Those tests were all without HSE06."}, "notes": ["Those differ slightly, which adds to the error of any difference between the runs, and can by itself fail a check.", "Energies are for each Å² that the layer has in the crystal.", "X lies along the layer's a, and Y along its b.", "The layer's other figures leave out spin–orbit coupling.", "The shortest contact between the crystal's layers is Te–Te.", "The layer was relaxed with about 14 Å of vacuum between its images, keeping its symmetry, and wasn't tested for distortions or unstable vibrations. Its cell is converged to about 0.3% by its stress, with any steps made between relaxations in fixed cells.", "The space group and the ground state are the bulk crystal's, as are the sizes of the errors in the later notes, though their warnings about the method hold for the layer too."], "caution": "Some of these results are doubtful; see the notes after them.", "values": {"exfoliation_energy_meV_per_Å2": 33.0, "exfoliation_energy_meV_per_atom": 156, "layer_band_gap_eV": 0.26, "layer_gap_is_direct": false, "layer_least_direct_gap_eV": 0.89, "layer_valence_top_at": "Γ", "layer_conduction_bottom_at": "X", "layer_band_gap_hse06_eV": 0.47, "layer_band_gap_with_spin_orbit_eV": 0.0, "layer_ionisation_energy_eV": 4.81, "layer_electron_affinity_eV": 4.56, "layer_magnetic_order": "none", "layer_thickness_between_outermost_nuclei_Å": 2.81, "layer_strain_when_freed_percent": {"least": -2.3, "greatest": -2.2}, "layer_spacing_in_the_crystal_Å": 5.22, "shortest_contact_between_layers_Å": 3.31}, "structure": {"free_layer": {"layer_group_in_its_standard_setting": "p2/m11", "cell": {"a": 3.957, "b": 6.858, "gamma": 90.0}, "columns": ["element", "x", "y", "height_Å"], "atoms": [["Pd", 0.0, 0.0, 0.0], ["Pt", 0.5, 0.5, 0.0], ["Te", 0.0, 0.3342, -1.406], ["Te", 0.5, 0.8325, -1.403], ["Te", 0.5, 0.1675, 1.403], ["Te", 0.0, 0.6658, 1.406]], "relaxed_in": "r²SCAN+rVV10"}, "bulk_crystal": {"cell": {"a": 5.217, "b": 4.045, "c": 7.021, "beta": 90.24}, "sites": [["Pd", "1a", 0, 0, 0], ["Pt", "1f", 0, 0.5, 0.5], ["Te", "2m", 0.2665, 0, 0.3395], ["Te", "2n", 0.2575, 0.5, 0.8327]], "relaxed_in": "r²SCAN+rVV10", "starting_structure": "a calculated one from the Alexandria database"}}, "ground_state": {"method": "r²SCAN+rVV10", "program": "dft", "energy_above_hull_meV_per_atom": 1, "magnetic_order": "none"}, "notes_on_the_results": {"notes": ["Where the edges lie is less sure than the gap, since other valleys may come close.", "In HSE06, by the DFT code, at the same positions and without spin–orbit coupling, the layer's gap is 0.47 eV, indirect by 0.66 eV. The crystal's gap in HSE06 is zero.", "In the DFT code's r²SCAN+rVV10, the layer's gap is none, or under 0.05 eV, with spin–orbit coupling and 0.26 eV without. The coupling may have inverted the bands, which wasn't tested."]}, "run_times": {"this_property": ["r²SCAN+rVV10 single point, 11 runs (6 atoms, 1,456 k-points): 18 to 36 s each on 16 vCPUs (AMD EPYC), summing to 4.6 min.", "r²SCAN+rVV10 single point, 3 runs (6 atoms): from 11 s (30 k-points) to 27 s (112 k-points, cell with vacuum) on 4 vCPUs (AMD EPYC), summing to 51 s.", "r²SCAN+rVV10 relaxation in a fixed cell, 5 runs (6 atoms, 112 k-points, cell with vacuum): from 10 s (4 steps) to 20 s (5 steps) on 16 vCPUs (AMD EPYC), summing to 68 s.", "r²SCAN+rVV10 single point with band energies, 4 runs (6 atoms, 40 k-points, cell with vacuum): from 10 s (bands at 49 k-points) to 17 s (bands at 82 k-points) on 16 vCPUs (AMD EPYC), summing to 50 s.", "r²SCAN+rVV10 single point with band energies, 2 runs (6 atoms, 40 k-points, bands at 11 k-points, cell with vacuum): 13 to 14 s each on 4 vCPUs (AMD EPYC).", "HSE06 single point with band energies (6 atoms, 32 k-points, bands at 6 k-points, cell with vacuum): 29 s on 32 vCPUs (AMD EPYC).", "HSE06 single point (6 atoms, 32 k-points, cell with vacuum): 56 s on 32 vCPUs (AMD EPYC).", "HSE06 single point (6 atoms, 96 k-points): 53 s on 16 vCPUs (AMD EPYC).", "HSE06 single point with band energies (6 atoms, 96 k-points, bands at 9 k-points): 1.9 min on 16 vCPUs (AMD EPYC).", "r²SCAN+rVV10+SOC single point with band energies (6 atoms, 30 k-points, bands at 14 k-points): 20 s on 16 vCPUs (AMD EPYC).", "Together these used 3.4 vCPU-hours."]}}